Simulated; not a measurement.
{"formula": "CaLaGaO4", "space_group": "Pnma", "property": "Seebeck coefficient against doping and temperature", "of": {"carriers": "electrons"}, "method": {"name": "Boltzmann equation at a constant relaxation time, on HSE06's bands with spin–orbit coupling, as our own script fitted them to its levels and r²SCAN's", "program": "The DFT code and BoltzTraP2 26.3.1", "known_error": "In our only tests with gaps over 1 eV in r²SCAN, on three oxides and TiCoSb, whose gaps reach 2.2 eV, it fell short of all 14 measured coefficients, typically by a third. Our checks add no k-points between the lines that a note describes, so a value can occasionally be off by several times what they show, above all where many bands cross near an edge, as in a supercell."}, "notes": ["Each mass is that of one parabolic band with as many electrons and the same conductivity or Seebeck coefficient.", "The values without an axis are for grains of all orientations side by side.", "While one sign of carrier conducts, the coefficient depends on how the relaxation time changes with energy, and not on its length. The second set of values has scattering in proportion to the density of states, which in doped crystals missed measurements by more, nearly always falling short, and sometimes had the wrong sign.", "The highest power factor is sought among the dopings of 10¹⁷ to 10²¹ per cm³ that give the coefficient the carriers' own sign, and leave the Fermi level within 0.5 eV of the gap.", "Doping only moves the Fermi level in the static crystal's bands, which is crude at 10²¹ per cm³. Phonon drag and polarons are left out, and whether the crystal can be so doped or so heated isn't calculated.", "The remaining notes are on the crystal's structure and ground state.", "A measured crystal that otherwise matches it is reported with a distortion to a lower symmetry, which the calculated one lacks.", "The gap in r²SCAN is typically 20 to 30% too narrow, by our tests."], "caution": "The crystal's structure or ground state is in some doubt; see the notes after the results.", "structure": {"cell": {"a": 11.805, "b": 6.864, "c": 5.343}, "sites": [["Ca", "4a", 0, 0, 0], ["La", "4c", 0.2201, 0.25, 0.4874], ["Ga", "4c", 0.4107, 0.25, 0.9315], ["O", "4c", 0.0521, 0.25, 0.7263], ["O", "4c", 0.4098, 0.25, 0.271], ["O", "8d", 0.1611, 0.54, 0.2704]], "relaxed_in": "r²SCAN", "starting_structure": "a measured one from the Crystallography Open Database"}, "values": {"net_doping_per_cm3": [1e+18, 1e+19, 1e+20, 1e+21], "seebeck_coefficient_microvolt_per_K": {"300 K": [-396, -206, -65, null], "600 K": [-486, -291, -119, null], "900 K": [-540, -344, -161, null]}, "seebeck_coefficient_with_scattering_by_density_of_states_microvolt_per_K": {"300 K": [-349, -164, -42, null], "600 K": [-438, -245, -82, null], "900 K": [-490, -294, -117, null]}, "seebeck_coefficient_by_axis_microvolt_per_K": {"a": {"300 K": [null, null, -65, null], "600 K": [-486, -291, -118, null], "900 K": [-540, -343, -161, null]}, "b": {"300 K": [-396, -206, -66, null], "600 K": [-487, -292, -120, null], "900 K": [-542, -345, -162, null]}, "c": {"300 K": [-396, -206, -64, null], "600 K": [-486, -291, -118, null], "900 K": [-539, -342, -160, null]}}, "conductivity_over_relaxation_time_1e18_per_ohm_m_s": {"300 K": [0.059, 0.59, 5.6, null], "600 K": [0.057, 0.57, 5.5, null], "900 K": [0.055, 0.55, 5.4, null]}, "conductivity_over_relaxation_time_by_axis_1e18_per_ohm_m_s": {"a": {"300 K": [null, null, 5.7, null], "600 K": [0.058, 0.58, 5.6, null], "900 K": [0.056, 0.56, 5.4, null]}, "b": {"300 K": [0.057, 0.56, 5.4, null], "600 K": [0.055, 0.55, 5.4, null], "900 K": [0.054, 0.54, 5.2, null]}, "c": {"300 K": [0.06, 0.6, 5.7, null], "600 K": [0.058, 0.58, 5.6, null], "900 K": [0.056, 0.56, 5.4, null]}}, "fermi_level_above_the_conduction_band_bottom_eV": {"300 K": [-0.05, 0.02, 0.16, null], "600 K": [-0.16, -0.04, 0.14, null], "900 K": [-0.29, -0.11, 0.12, null]}, "conductivity_mass_in_electron_masses": {"300 K": [0.48, 0.48, 0.5, null], "600 K": [0.49, 0.49, 0.51, null], "900 K": [0.51, 0.51, 0.53, null]}, "seebeck_mass_in_electron_masses": {"300 K": [0.47, 0.47, 0.48, null], "600 K": [0.47, 0.47, 0.48, null], "900 K": [0.48, 0.48, 0.49, null]}, "highest_power_factor_over_relaxation_time_1e10_W_per_m_K2_s": {"300 K": 2.8, "600 K": 7.8, "900 K": 14}, "doping_at_that_power_factor_per_cm3": {"300 K": 3e+19, "600 K": 8e+19, "900 K": 1e+20}, "seebeck_coefficient_at_that_power_factor_microvolt_per_K": {"300 K": -127, "600 K": -136, "900 K": -135}, "gap_of_these_bands_eV": 5.14}, "ground_state": {"method": "r²SCAN", "program": "dft", "energy_above_hull_meV_per_atom": 0, "magnetic_order": "none"}, "notes_on_the_results": {"notes": ["The bands are r²SCAN's, corrected by a fit to HSE06's own levels at 36 k-points. Near the edges the fit misses a point that is left out of it by about 2 meV, on average.", "The bands have a gap of 5.14 eV, against a gap of 4.07 eV in r²SCAN with spin–orbit coupling. HSE06 places f bands only roughly, so these results would be unreliable if the narrow f bands of La lay near a band edge, which this calculation doesn't tell.", "Within 0.3 eV of their bottom, the conduction bands have minima at Γ (one valley).", "The sums count the calculated bands' states within 1.2 eV of the band edges, with BoltzTraP2's limit on the Fermi function's argument (fd._FD_XMAX) set to 60. For the second set, our script finds the mean squared velocity at each energy in bins of 0.005 meV, on up to eight randomly shifted k-meshes.", "BoltzTraP2 interpolated the bands from 216 k-points that symmetry leaves distinct, and misses further points near the edges by about 1 meV. The crystal's lattice planes lie up to 11.8 Å apart, so each k-point near a band edge was put on a line of 12 across the zone, at right angles to those planes. As a check, the sums were repeated with lines of half as many, and with a Fourier series that is smoother from one line to the next, each time with other random shifts. That changes the given tables of Seebeck coefficients and conductivities by 4% or less, with a coefficient's size taken as at least 86 μV/K and at most 500. Any that it changes by over 5%, or doesn't give, is null, as is an axis's coefficient wherever its conductivity is. So is any mass or power factor that rests on one, or itself changes by over 10%, or whose best doping isn't settled.", "A Seebeck coefficient is also null where the Fermi level would lie over 0.5 eV beyond the gap, which wasn't calculated.", "The remaining notes are on the crystal's structure and ground state.", "The crystal's relaxation began in space group Pna2_1 with 28 atoms in the primitive cell, and ended within 0.03 Å of the higher symmetry of space group Pnma.", "Learned potentials relaxed some other structures of this formula and put them higher, and DFT didn't calculate them, so one may still be lower."]}, "run_times": {"this_property": ["r²SCAN+SOC single point with band energies, 5 runs (28 atoms, 24 k-points): from 39 s (bands at 6 k-points) to 81 s (bands at 42 k-points) on 16 vCPUs (AMD EPYC), summing to 5.3 min.", "Gaussian-process model of a hybrid's correction to the bands, 3 runs: 1 to 2 s each on 4 vCPUs (AMD EPYC), summing to 4 s.", "HSE06+SOC single point with band energies, 5 runs (28 atoms, 12 k-points, bands at 6 k-points, light settings): 3.2 to 3.9 min each on 32 vCPUs (AMD EPYC), summing to 17 min.", "r²SCAN+SOC single point with band energies, 2 runs (28 atoms, 24 k-points): 1.9 min (bands at 66 k-points) and 3.4 min (bands at 67 k-points) on 16 vCPUs (Intel Xeon).", "BoltzTraP2, band interpolation and Boltzmann transport, 3 runs (28 atoms, 28 bands): from 23 s (216 irreducible k-points) to 27 s (124 irreducible k-points) on 4 vCPUs (Intel Xeon), summing to 75 s.", "BoltzTraP2, band interpolation and search for valleys (28 atoms, 28 bands, 89 irreducible k-points): 2 s on 4 vCPUs (Intel Xeon).", "Together these used 12 vCPU-hours."]}}